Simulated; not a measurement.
{"fragment": "Co(tmeda)Cl2", "formula": "CoC6H16N2Cl2", "abbreviations": {"tmeda": "tetramethylethylenediamine, C6H16N2"}, "face": "CoSi₂(111)", "about": "Part of a network of reactions for the thermal atomic layer deposition of CoSi2 on itself. The slab was cut from the crystal at rev-vdW-DF2's lattice (a = 5.349 Å), and is 10.7 Å thick, with its lowest 50% of atoms held and Si outermost. In rev-vdW-DF2 it had the lowest surface energy of 18 endings of 9 low-index faces that aren't polar, each in its smallest cell, at chemical potentials midway between those of the film's equilibria with its two neighbouring solids. In rev-vdW-DF2's tests of this slab with Cl, CO and an adatom, a finer k-mesh than the energies' moved an energy of adsorption by up to 0.02 eV (1.6%), a wider cell (where the site was the same) by 0.01 eV (1.2%), and more held layers by 0.09 eV (7.5%), where the percentages are of those energies' mean size.", "method": "Plane-wave PAW DFT. rev-vdW-DF2 made the structures and vibrations, from starts that learned potentials proposed, and r²SCAN+rVV10, optB88-vdW and RPBE are single points on those structures. optB88-vdW is close kin to rev-vdW-DF2, so their agreement shows little, and RPBE has no dispersion, so it binds large fragments too weakly. A star marks what is adsorbed. Each fragment is alone in its cell on a clean face, where a film that grows is crowded and rough. Energies are electronic, with no zero-point energy unless they say so. The slab is Co48Si96, with its lowest 72 atoms held, in a cell of 1.49 nm² by 30 Å, with a dipole correction. Its k-mesh is 2×2 shifted for structures and 3×3 shifted for energies, which are extrapolated from a Gaussian smearing of 0.2 eV. Each energy had a search for lower electronic states. rev-vdW-DF2's also tested for a magnet, and the other methods have spin only where it found one. Free molecules and solids were relaxed in rev-vdW-DF2 too, in cells and meshes of their own, and each method has one cutoff for them and the slab. Atoms count as bonded within 1.22 times the sum of their covalent radii plus 0.1 Å, and hollows of different stacking aren't told apart. Wavenumbers are with the slab held still, so by the reduced mass the stretch of a bond to one of its atoms is too low, by up to about half where that atom is much the lighter.", "search": "The learned potential PET-MAD relaxed 112 starts, which were made by bringing the free molecule down onto the face, and as that could put its centre on the slab, 72 more that were docked. It then tried 96 changes to the lowest. Another learned potential relaxed 144 more starts. DFT relaxed 6 of the proposed structures. Its state came from none of those searches' starts, but from a second search or a saddle's descent.", "known_errors": ["Against 9 binding energies of H, O and small molecules on Ru, Rh and Ir, derived from measurements, the mean absolute error was 0.33 eV (29% of the mean size) in rev-vdW-DF2, 0.49 (43%) in r²SCAN+rVV10, 0.33 (29%) in optB88-vdW and 0.29 (25%) in RPBE. In rev-vdW-DF2, all of them were too strong. RPBE's error is mostly that of NH₃ and two alkanes, which it binds too weakly or not at all. In rev-vdW-DF2, 7 differences between them of over 0.2 eV (0.61 on average) were 25% off, and 100% had the right sign. So rev-vdW-DF2 missed our pass mark (0.2 eV and 25%, with differences under 50% off and 85% right in sign). Trends between faces are barely tested. No measured case had a halogen, a precursor or a large ligand, or was on Mo or a compound.", "In all 26 whole reactions that were checked against tabulated enthalpies (of metal halides, carbonyls and RuO₄), all four methods put the way from the gaseous precursor to the film too far uphill, by a mean 1.6 to 1.9 eV a molecule (47% to 57% of the mean size). Their spread doesn't show this error, and how it's shared among the steps is unknown.", "A random 75 early fragments were searched again, about three times as hard and from another seed. In rev-vdW-DF2 that found a state over 0.1 eV lower (3% of a mean formation energy) in 6 of them, by at most 0.8 eV. The larger ones among them had had about 50 to 65 starts on PET-MAD, where later ones have 112."], "adsorption_energy_eV": {"reaction": "Co(tmeda)Cl2(g) → Co(tmeda)Cl2*", "unpaired_electrons_in_the_gas": 3, "rev-vdW-DF2": -2.35, "r²SCAN+rVV10": -2.3, "optB88-vdW": -2.35, "RPBE": -0.3, "range": "2.05 eV, 112% of their mean size (0.05 eV without RPBE)", "signs": "agree"}, "formation_energy_eV": {"reaction": "Co(solid) + 6 CH4(g) + 2 NH3(g) + 2 HCl(g) → Co(tmeda)Cl2* + 8 H2(g)", "rev-vdW-DF2": 2.8, "r²SCAN+rVV10": 2.71, "optB88-vdW": 2.47, "RPBE": 6.37, "range": "3.90 eV, 109% of their mean size (0.33 eV without RPBE)", "signs": "agree"}, "desorption": {"about": "Whole, by detailed balance with an ideal gas, assuming that every collision sticks with no barrier, on 15 sites a nm². It may react sooner. The adsorbate's atoms vibrate harmonically on a rigid slab, with imaginary modes and those under 50 cm⁻¹ raised to that, which understates the entropy of what is loosely bound.", "°C": [200, 300, 400], "rev-vdW-DF2_zero_point_change_on_adsorbing_eV": 0.02, "free_energy_of_adsorption_at_10_Pa_eV": {"rev-vdW-DF2": [-0.82, -0.51, -0.21], "r²SCAN+rVV10": [-0.76, -0.45, -0.15], "optB88-vdW": [-0.82, -0.51, -0.21]}, "log10_rate_constant_per_s": {"rev-vdW-DF2": [-5.0, -0.8, 2.1], "r²SCAN+rVV10": [-4.4, -0.3, 2.5], "optB88-vdW": [-5.0, -0.8, 2.1], "range": [0.6, 0.5, 0.4]}, "unbound_at_this_structure_or_too_weakly_bound_for_a_rate_in": ["RPBE"]}, "in_rev-vdW-DF2": {"bonded": "Co to 1 Co and 2 Si; N to 1 Si; Cl to 1 Si (×2)", "bonds_to_the_slab_Å": {"Co1–Co(s)": [2.35], "Co1–Si(s)": [2.38, 2.7], "N6–Si(s)": [2.21], "Cl26–Si(s)": [2.27], "Cl27–Si(s)": [2.3]}, "own_bonds_Å": {"C2–N6": 1.48, "N6–C7": 1.48, "N6–C11": 1.49, "C11–C14": 1.52, "Co1–N17": 2.12, "C14–N17": 1.49, "N17–C18": 1.48, "N17–C22": 1.48, "Co1–Cl26": 2.4, "Co1–Cl27": 2.46}, "bader_charge_e": -0.73, "bader_charges_e": {"Co1": 0.52, "C2": 0.28, "N6": -1.04, "C7": 0.28, "C11": 0.28, "C14": 0.28, "N17": -0.94, "C18": 0.29, "C22": 0.29, "Cl26": -0.68, "Cl27": -0.67}, "work_function_eV": {"clean": 5.15, "with_it": 3.81}, "d_band_centre_of_the_bonded_atoms_when_clean_eV": -1.25, "moment_of_the_cell_μB": 2.16, "largest_move_of_a_slab_atom_Å": 0.16, "wavenumbers_cm-1": "47 53 65 79 98 110 116 121 133 147 152 168 183 205 213 219 229 234 246 268 270 287 299 320 349 427 436 468 490 515 781 804 849 968 973 999 1008 1050 1055 1076 1087 1125 1133 1173 1177 1223 1224 1268 1309 1330 1375 1386 1393 1408 1416 1417 1422 1427 1429 1437 1439 1446 1449 1452 1459 2877 2896 2900 2903 2916 2921 2954 2985 2999 3001 3005 3016 3029 3034 3042 3058", "poses_and_their_eV_above_it_on_the_structures_mesh": [["Co to 1 Co and 2 Si; N to 1 Si; Cl to 1 Si (×2)", 0.0], ["Co to 1 Co and 1 Si; Cl to 1 Si (×2)", 0.38], ["Co to 1 Co and 1 Si; Cl to 1 Si (×2)", 0.69], ["Cl to 1 Si", 1.35]], "structure_Å": "Co1 0.00 0.00 1.59; C2 -1.21 -5.03 2.71; H3 -1.26 -5.20 3.80; H4 -1.64 -5.89 2.17; H5 -0.16 -4.90 2.40; N6 -1.98 -3.81 2.36; C7 -3.38 -3.97 2.79; H8 -3.99 -3.14 2.44; H9 -3.77 -4.90 2.35; H10 -3.43 -4.04 3.89; C11 -1.31 -2.67 3.04; H12 -0.37 -2.48 2.50; H13 -1.03 -3.00 4.06; C14 -2.15 -1.39 3.13; H15 -2.85 -1.43 3.98; H16 -2.73 -1.27 2.20; N17 -1.29 -0.18 3.27; C18 -0.50 -0.25 4.51; H19 0.21 -1.08 4.47; H20 -1.17 -0.37 5.39; H21 0.07 0.69 4.63; C22 -2.19 1.00 3.36; H23 -1.59 1.91 3.38; H24 -2.84 1.04 2.48; H25 -2.81 0.94 4.27; Cl26 1.10 2.01 2.30; Cl27 1.87 -1.40 2.34; Co(s) 0.40 0.16 -0.72; Si(s) -1.78 0.16 0.02; Si(s) 1.46 -1.72 0.10; Si(s) -1.84 -3.62 0.16; Si(s) 1.44 2.06 0.06"}, "doubts": ["Some of these results are doubtful; see the notes after them."], "notes_on_the_results": {"doubts": ["In DFT 2 of its 6 starts didn't stay whole, and the lowest of those became Co(tmeda)Cl* + Cl*, so this minimum may be a high and short-lived one, whose energy is no guide to how strongly the face binds it."]}, "run_times": ["a search for a fragment's poses with the learned potential PET-MAD (171 atoms): 2,163 s on 16 vCPUs (Intel Xeon).", "relaxations with a learned potential, and not DFT (171 atoms): 36 s on one shared H100.", "rev-vdW-DF2 relaxation of a slab, 7 runs (144 to 171 atoms): 66 to 1,207 s each on 16 vCPUs (AMD EPYC, Intel Xeon).", "rev-vdW-DF2 single point on a slab, with a search for lower electronic states, 2 runs (144 atoms): 41 to 635 s each on 16 vCPUs (AMD EPYC).", "r²SCAN+rVV10 single point on a slab, with a search for lower electronic states (144 atoms): 256 s on 16 vCPUs (AMD EPYC).", "optB88-vdW single point on a slab, with a search for lower electronic states (144 atoms): 76 s on 16 vCPUs (AMD EPYC).", "RPBE single point on a slab, with a search for lower electronic states (144 atoms): 65 s on 16 vCPUs (AMD EPYC).", "rev-vdW-DF2 single point on a slab, with a search for lower electronic states (171 atoms): 396 s on 32 vCPUs (AMD EPYC).", "rev-vdW-DF2 force constants of an adsorbate by finite differences in the DFT code, 5 runs (171 atoms): 1,335 to 3,424 s each on 16 vCPUs (AMD EPYC, Intel Xeon).", "r²SCAN+rVV10 single point on a slab, with a search for lower electronic states (171 atoms): 885 s on 32 vCPUs (Intel Xeon).", "optB88-vdW single point on a slab, with a search for lower electronic states (171 atoms): 384 s on 32 vCPUs (AMD EPYC).", "RPBE single point on a slab, with a search for lower electronic states (171 atoms): 300 s on 32 vCPUs (AMD EPYC)."]}